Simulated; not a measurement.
{"formula": "CrTiVSe4", "space_group": "Cm", "property": "magnetic ordering temperature, exchange couplings and magnons", "method": {"name": "r²SCAN fit to collinear orders' energies, with a classical Monte Carlo", "program": "The DFT code and UppASD 6.0.2", "known_error": "On insulators in our tests, it came within a quarter of the measured ordering temperature for 8 of 17, and was mostly too high."}, "notes": ["Those differ slightly, which adds to the error of any difference between the runs, and can by itself fail a check.", "These values belong to the calculated collinear order, which may well not be the real one, and another order would have others.", "The model leaves out anisotropy, which can hold a collinear order against a small gain.", "The Curie–Weiss temperature is much rougher than an ordering temperature, and can have the wrong sign where couplings compete.", "A coupling's neighbours are the number of such pairs that an atom of its first site has, on average.", "For Cr, Mn, Fe and Ni, r²SCAN's couplings are about 1.2 to 2.2 times too strong (judging by Alaei et al., arXiv:2504.15764). Classical spins order too low, which partly hides that in the temperature.", "The remaining notes are on the crystal's structure and ground state.", "r²SCAN can choose the wrong magnetic order, or give one to a crystal that really has none."], "caution": "Some of these results are doubtful; see the notes after them.", "structure": {"cell": {"a": 13.449, "b": 3.649, "c": 6.382, "beta": 117.01}, "sites": [["Cr", "2a", 0, 0, 0], ["Ti", "2a", 0.4848, 0, 0.4303], ["V", "2a", 0.742, 0, 0.7253], ["Se", "2a", 0.1095, 0, 0.7518], ["Se", "2a", 0.3799, 0, 0.7032], ["Se", "2a", 0.6237, 0, 0.2631], ["Se", "2a", 0.861, 0, 0.1708]], "relaxed_in": "r²SCAN", "starting_structure": "a calculated one, made by putting other elements into a structure from the Materials Project or the Crystallography Open Database and relaxing it with the learned potential PET-OMat"}, "values": {"neel_temperature_K": null, "mean_field_temperature_K": null, "curie_weiss_temperature_K": -99, "model_keeps_the_order": false, "magnon_bandwidth_meV": null, "mean_spins_with_what_they_induce_μB": {"Cr": 3.0, "Ti": 1.0, "V": 3.0}, "chief_couplings": [{"pair": "Cr–V", "distance_Å": 3.1, "neighbours": 1, "spins": "opposed", "J_meV": -40.0}, {"pair": "Cr–V", "distance_Å": 4.71, "neighbours": 2, "spins": "parallel", "J_meV": 11.1}, {"pair": "Cr–V", "distance_Å": 4.79, "neighbours": 2, "spins": "opposed", "J_meV": 0.8}, {"pair": "Ti–V", "distance_Å": 3.1, "neighbours": 1, "spins": "parallel", "J_meV": 16.3}, {"pair": "Ti–V", "distance_Å": 4.57, "neighbours": 2, "spins": "parallel", "J_meV": 8.8}, {"pair": "Ti–V", "distance_Å": 4.79, "neighbours": 2, "spins": "parallel", "J_meV": -7.1}, {"pair": "Ti–V", "distance_Å": 4.81, "neighbours": 2, "spins": "opposed", "J_meV": 1.2}, {"pair": "Cr–Ti", "distance_Å": 3.38, "neighbours": 2, "spins": "opposed", "J_meV": -18.2}, {"pair": "Cr–Ti", "distance_Å": 3.99, "neighbours": 2, "spins": "parallel", "J_meV": 10.7}, {"pair": "Cr–Ti", "distance_Å": 5.81, "neighbours": 1, "spins": "parallel", "J_meV": 4.3}, {"pair": "Cr–Ti", "distance_Å": 6.19, "neighbours": 1, "spins": "opposed", "J_meV": -1.0}, {"pair": "Cr–Cr", "distance_Å": 3.65, "neighbours": 2, "spins": "parallel", "J_meV": -4.2}, {"pair": "Cr–Cr", "distance_Å": 6.38, "neighbours": 2, "spins": "opposed", "J_meV": 14.1}, {"pair": "Ti–Ti", "distance_Å": 3.65, "neighbours": 2, "spins": "parallel", "J_meV": 8.1}, {"pair": "V–V", "distance_Å": 3.65, "neighbours": 2, "spins": "parallel", "J_meV": -25.0}]}, "ground_state": {"method": "r²SCAN", "program": "dft", "energy_above_hull_meV_per_atom": 26, "magnetic_order": "antiferromagnetic"}, "notes_on_the_results": {"notes": ["The couplings are from the energies of collinear orders, with the relaxed crystal held. 25 runs were made, in cells of up to 14 atoms, of which 2 are left out, for moments that changed their sizes or directions. The k-meshes have 72 to 135 points.", "They are fitted to E = −Σ J e·e over pairs of unit vectors, so a positive J favours parallel spins. There are 16 couplings, out to 6.4 Å, which take in those of longer bonds. Of the couplings, 1 is too small to tell from none, and taken as none. The fit has no separate term for one bond within that reach. The fit misses the energies by 0.56 meV per spin, where those energies span 85 meV per spin. One of the orders lies 2.4 meV per spin below the calculated order.", "All of one atom's couplings add up to: Cr +87.2, Ti +96.4, V +27.9 meV. In such a sum each counts as positive where it favours this order. In the model, parallel spins lie 40 meV per spin above this order, with the structure held.", "Cooled in UppASD, the model ends in a spiral or canted state, 7.0 meV per spin below this order. That gain is 16.6% of the cooled state's energy. In that state the V–V pairs at 3.65 Å that are parallel in this order have a mean cosine of −0.72, and the Cr–V pairs at 4.71 Å that are parallel in this order have a mean cosine of +0.24.", "In a classical Monte Carlo (UppASD) the cooled state orders at 121 K, against 356 K in mean field. Since that state isn't the collinear order that was calculated, neither of its temperatures is given as a value.", "With the same couplings, quantum spins that all had one S would have mean-field and Curie–Weiss temperatures (S + 1)/S times as large as these classical ones. But the model's moments differ in size, and if the real spins do too, no such factor holds.", "The remaining notes are on the crystal's structure and ground state.", "Against the structure on which the magnetic orders were first compared, the lowest one's relaxation shifts atoms by up to 0.10 Å.", "Calculated moments can open a gap as narrow as this crystal's in one that is really a metal, as r²SCAN's do in TaSe₂, though a real gap may also be wider."]}, "run_times": {"this_property": ["r²SCAN single point, 19 runs (14 atoms, spin-polarised): from 14 s (80 k-points) to 64 s (72 k-points) on 16 vCPUs (AMD EPYC), summing to 7.8 min.", "r²SCAN single point, 4 runs (7 atoms, 135 k-points, spin-polarised): 27 to 38 s each on 4 vCPUs (AMD EPYC), summing to 2.2 min.", "r²SCAN single point, 2 runs (14 atoms, spin-polarised): 70 s (72 k-points) and 73 s (100 k-points) on 16 vCPUs (AMD EPYC).", "UppASD, classical Heisenberg Monte Carlo temperature scan with the model's ground state (6 spins and 44 couplings per cell, supercells of some thousands of spins): 28 s on 16 vCPUs (AMD EPYC).", "Together these used 3.0 vCPU-hours."]}}